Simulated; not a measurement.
{"formula": "BaAu2GeSe2S2", "space_group": "C2", "property": "Bader charges", "method": {"name": "r²SCAN+rVV10, with Bader's analysis of the density", "program": "our DFT code", "known_error": "In our tests on over 100 crystals, our DFT code's and VASP's mean charges of an element differed by 0.01 e in the median, and by about 0.3 e at most, in perchlorates, where our DFT code's match a calculation with all the electrons."}, "notes": ["A Bader charge is not an oxidation state: in a salt it's usually smaller, and in an alloy it also counts how the atoms share the space.", "Our own script averages the atoms' charges, and gives any maximum of the density on a bond between two like atoms of a non-metal or metalloid to those atoms.", "The values leave out spin–orbit coupling."], "caution": "The crystal's structure or ground state is in some doubt; see the notes after the results.", "values": {"mean_charges_e": {"Ba": 1.54, "Au": 0.02, "Ge": 1.2, "Se": -0.62, "S": -0.77}, "mean_basin_volumes_Å3": {"Ba": 28.2, "Au": 26.5, "Ge": 14.0, "Se": 30.1, "S": 26.5}}, "structure": {"cell": {"a": 10.296, "b": 7.807, "c": 6.536, "beta": 127.5}, "sites": [["Ba", "2a", 0, 0, 0], ["Au", "4c", 0.1781, 0.4825, 0.16], ["Ge", "2b", 0, 0.487, 0.5], ["Se", "4c", 0.1684, 0.6654, 0.4557], ["S", "4c", 0.1619, 0.3191, 0.8477]], "relaxed_in": "r²SCAN+rVV10", "starting_structure": "a calculated one from the Open Quantum Materials Database"}, "ground_state": {"method": "r²SCAN+rVV10", "program": "our DFT code", "energy_above_hull_meV_per_atom": 29, "magnetic_order": "none"}, "notes_on_the_results": {"notes": ["The remaining notes are on the crystal's structure and ground state.", "At its size, the gap in r²SCAN+rVV10 is typically 20 to 40% too narrow, by our tests, and can be under half the real one."]}, "run_times": {"this_property": ["Our DFT code, r²SCAN+rVV10 single point with Bader charges (8 atoms, 192 k-points): 44 s on 4 vCPUs (AMD EPYC)."]}}